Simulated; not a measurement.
{"material": "amorphous SiO₂/largely crystalline HfO₂ with an oxide layer of 50% Ba and 50% Tl, at 10.9×10¹⁴ cations/cm²", "family": "thinner and thicker dipole layers between amorphous silica and largely crystalline hafnia", "design": {"dopant": "Tl", "codopant": "Ba", "share": 50, "cations": 12}, "added_cations_1e14_per_cm2": {"Ba": 5.44, "Tl": 5.44}, "method": "Learned potentials made this structure. NEP89 quenched the two films, and PET-MAD relaxed them, and then, with every mass set to 25 u, melted the middle of the stack at 5000 K, held it at 3200 K for 4.5 ps, cooled it to 1400 K in 9 ps and then to 100 K, and relaxed it. r²SCAN at 500 eV (PAW, Γ point, dipole correction) then relaxed it for up to 12 steps, towards 0.12 eV/Å. Atoms tagged 0 stayed where the potentials put them, and those tagged 2 moved as one body. The undoped stacks' and crystalline oxides' values were calculated beforehand in the DFT code, with the same PAW files. A threshold shift is the vacuum step of a blank, which is the same stack with a layer of HfO₂, less this stack's. The blank's layer has as many cations as this one. What HSE06 adds to the blank is taken from a blank with eight. No cell was tested for whether bonds still join the silica to the hafnia.", "check_against_measurements": "At this dose the method failed its check. With La, Al and Y, mean shifts from the blank were 0.37 V off, where predicting no shift gives 0.29, though the three came out in the measured order. From the stack with no layer, which wasn't the check's zero, they were 0.20 V off. The measured values were interpolated or scaled from other doses, and the other elements and quantities are unchecked at this one. No measured shift was compared for Ba. No measured shift was compared for Tl.", "limits": "There is no silicon channel, gate metal or fixed charge, and the layer was put at the interface by hand. The potentials have no explicit long-range electrostatics. PET-MAD's energies favour large dipoles more than r²SCAN's do, so it probably exaggerates differences between layers. The slab's free faces can set its gap. The melt's height is fixed by an assumed volume for each oxide, which the added thickness mostly repeats.", "note": "This is one small glass. Its step scatters from glass to glass by 0.6 to 1.2 V, depending on the layer, so only the mean of many is a prediction. A state's shares are as the DFT code divides it among the atoms, and another division would give other shares.", "zero_of_the_shifts": "The blank only adds HfO₂ to HfO₂, which should shift nothing, yet its vacuum step lies 0.41 ± 0.05 V from that of the stack with no layer, for an unknown cause. So the zero of these shifts is unsure by about that much, and those from the blank were mostly more negative than the measured ones.", "threshold_shift_of_all_cells_V": {"mean": -1.543, "standard_error": 0.081, "cells": 124, "mean_from_the_stack_with_no_layer": -1.138}, "r2SCAN": {"vacuum_step_hafnia_less_silica_eV": -0.958, "slab_gap_eV": 3.012, "highest_filled_state_shares": {"Si": 0.01, "O": 0.65, "Hf": 0.03, "Ba": 0.01, "Tl": 0.3}, "lowest_empty_state_shares": {"Si": 0.01, "O": 0.26, "Hf": 0.02, "Ba": 0.09, "Tl": 0.62}, "threshold_shift_V": -1.117, "largest_force_left_eV_per_angstrom": 0.105, "dopants": {"Ba": {"effective_coordination_number": 5.58, "oxygen_bond_angstrom": 2.723, "share_of_its_oxygens_on_Si": 0.3, "share_of_its_oxygens_on_Hf": 0.7}, "Tl": {"effective_coordination_number": 4.45, "oxygen_bond_angstrom": 2.677, "share_of_its_oxygens_on_Si": 0.65, "share_of_its_oxygens_on_Hf": 0.35}}, "Si_O_Si_bridges": 44, "oxygens_on_one_Si": 8, "O_O_bonds": 0}, "structure_from_the_learned_potentials": {"cell_angstrom": [10.5, 10.5, 31.0], "elements": "Si Si Si O O Si O Si O O O O O Si O Si O Si O O O Si O O Si O O O O O Si Si Si O Si Si O Si O O O O Si O Si O O O O O Si Si O O O Si Si O O O Si O O Si O O O O O O O O Hf O O O Hf O O O O O O O O O O O Hf Hf O O O O Hf O Hf Hf Hf Hf Hf O O O O Hf O Hf O Hf Hf O O O O Hf O O Hf O Hf Hf Hf O O Hf Hf O Hf Hf O O O O Hf O O O O O O O O O O O O O Ba Ba Tl O Ba Ba O Tl Tl Ba O Tl O O Tl Ba Tl", "tags": "100000100111101010100010000011111100110000011010001111111110111101101000122212212212222111111221112121211212122211211122211221112212212111221221111111111111111111111", "positions_angstrom": [[4.814, 6.105, 11.982], [4.351, 6.326, 8.907], [2.448, 8.462, 8.059], [2.838, 4.144, 6.218], [7.627, 9.33, 5.361], [5.653, 1.527, 7.808], [5.269, 0.674, 9.096], [7.677, 0.293, 6.055], [6.146, 0.677, 6.489], [10.14, 6.709, 14.531], [7.201, 8.801, 13.885], [4.195, 6.23, 10.485], [5.774, 4.875, 12.314], [7.079, 5.138, 6.161], [7.202, 9.586, 11.298], [1.261, 4.443, 6.468], [1.062, 2.54, 10.118], [0.442, 7.311, 6.409], [4.382, 9.192, 10.726], [1.574, 8.473, 6.675], [0.241, 3.421, 5.667], [9.214, 2.897, 5.984], [8.983, 5.593, 12.351], [8.537, 1.519, 5.324], [8.112, 7.9, 5.991], [5.745, 7.101, 8.749], [7.882, 7.853, 7.612], [10.353, 6.924, 7.86], [0.933, 4.856, 13.011], [1.409, 0.95, 12.329], [10.414, 7.86, 9.266], [8.658, 10.027, 10.676], [9.245, 5.802, 10.778], [9.73, 4.409, 10.087], [7.291, 6.694, 8.601], [4.309, 4.074, 6.897], [9.69, 10.163, 11.9], [10.487, 0.509, 13.032], [3.362, 9.729, 8.406], [4.557, 2.524, 7.209], [8.149, 4.062, 5.599], [8.451, 0.153, 7.473], [8.473, 1.536, 8.341], [9.258, 8.947, 9.602], [4.039, 10.356, 9.735], [7.405, 5.312, 7.753], [1.375, 8.522, 9.282], [3.285, 7.091, 7.973], [7.002, 2.208, 8.411], [9.685, 7.836, 5.556], [6.235, 9.101, 12.609], [10.047, 5.411, 13.617], [10.402, 6.884, 10.555], [7.913, 6.375, 10.056], [9.374, 4.253, 14.523], [9.106, 2.634, 14.66], [2.087, 1.919, 11.227], [8.72, 0.986, 9.87], [9.694, 1.909, 13.306], [4.376, 4.826, 8.332], [2.254, 4.73, 12.108], [2.791, 3.158, 12.076], [1.804, 4.967, 10.549], [0.784, 4.074, 9.647], [0.984, 4.418, 8.088], [3.157, 1.036, 10.446], [5.474, 7.541, 12.458], [9.368, 2.627, 7.581], [0.162, 10.15, 14.364], [7.318, 6.586, 5.426], [1.026, 5.926, 5.831], [5.529, 4.662, 5.971], [1.154, 9.521, 21.62], [3.761, 6.361, 23.853], [6.249, 1.114, 25.612], [3.762, 9.86, 23.855], [6.214, 2.801, 21.555], [6.291, 6.361, 23.655], [1.044, 6.357, 23.676], [2.239, 4.579, 21.482], [6.248, 4.612, 25.61], [3.449, 1.107, 25.673], [5.094, 1.095, 22.09], [8.688, 8.108, 25.676], [1.003, 4.607, 25.632], [6.248, 8.117, 25.605], [9.018, 2.854, 23.861], [8.974, 0.661, 18.343], [6.282, 9.991, 21.394], [1.222, 6.319, 21.546], [5.495, 8.113, 21.896], [10.248, 4.707, 22.044], [5.258, 10.164, 19.711], [6.29, 9.868, 23.651], [2.3, 6.358, 25.256], [8.175, 6.709, 20.826], [9.071, 5.016, 20.208], [4.602, 1.07, 18.372], [10.136, 1.106, 24.156], [9.188, 0.669, 20.249], [7.541, 9.859, 25.24], [0.276, 6.095, 19.846], [1.045, 9.859, 23.675], [5.305, 2.715, 19.77], [3.073, 5.282, 18.849], [2.3, 2.856, 25.256], [8.101, 9.531, 20.671], [10.133, 4.605, 24.158], [4.962, 4.574, 21.84], [7.541, 6.358, 25.243], [2.3, 9.858, 25.256], [9.018, 9.856, 23.859], [7.102, 7.932, 16.923], [2.276, 2.268, 20.34], [6.293, 2.857, 23.653], [0.822, 2.943, 21.506], [5.811, 0.875, 16.889], [7.547, 1.4, 21.188], [7.541, 2.855, 25.242], [3.448, 8.108, 25.672], [4.88, 4.61, 24.136], [3.9, 4.692, 17.001], [6.366, 6.261, 21.424], [1.045, 2.852, 23.674], [3.764, 2.859, 23.857], [6.501, 6.247, 17.704], [3.551, 3.816, 20.05], [10.428, 8.084, 22.052], [4.878, 8.112, 24.134], [4.881, 1.11, 24.136], [2.386, 7.994, 21.266], [1.004, 8.109, 25.633], [8.687, 4.605, 25.674], [5.869, 4.443, 16.931], [10.134, 8.108, 24.158], [7.466, 4.344, 21.247], [0.046, 1.048, 22.008], [5.736, 6.412, 19.53], [1.005, 1.11, 25.633], [8.691, 1.104, 25.674], [0.503, 10.101, 19.889], [9.018, 6.358, 23.864], [3.447, 4.61, 25.671], [3.244, 10.336, 17.683], [5.126, 10.145, 13.186], [3.505, 2.852, 18.022], [3.276, 4.052, 15.336], [9.842, 2.185, 16.019], [3.684, 8.038, 19.07], [1.135, 1.41, 17.767], [7.143, 6.405, 14.42], [9.894, 2.93, 20.044], [4.949, 9.114, 15.744], [8.424, 10.029, 15.844], [3.344, 5.766, 12.712], [0.122, 5.379, 16.928], [1.367, 8.224, 15.085], [5.011, 2.725, 14.134], [7.53, 2.347, 14.773], [7.151, 3.17, 11.207], [8.283, 5.217, 18.321], [4.56, 6.693, 16.932], [9.207, 8.167, 18.921], [7.652, 2.707, 17.53], [2.985, 8.982, 12.443]]}, "structure_after_r2SCAN": {"cell_angstrom": [10.5, 10.5, 31.0], "elements": "Si Si Si O O Si O Si O O O O O Si O Si O Si O O O Si O O Si O O O O O Si Si Si O Si Si O Si O O O O Si O Si O O O O O Si Si O O O Si Si O O O Si O O Si O O O O O O O O Hf O O O Hf O O O O O O O O O O O Hf Hf O O O O Hf O Hf Hf Hf Hf Hf O O O O Hf O Hf O Hf Hf O O O O Hf O O Hf O Hf Hf Hf O O Hf Hf O Hf Hf O O O O Hf O O O O O O O O O O O O O Ba Ba Tl O Ba Ba O Tl Tl Ba O Tl O O Tl Ba Tl", "tags": "100000100111101010100010000011111100110000011010001111111110111101101000122212212212222111111221112121211212122211211122211221112212212111221221111111111111111111111", "positions_angstrom": [[4.781, 6.013, 11.941], [4.351, 6.326, 8.907], [2.448, 8.462, 8.059], [2.838, 4.144, 6.218], [7.627, 9.33, 5.361], [5.653, 1.527, 7.808], [5.281, 0.659, 9.084], [7.677, 0.293, 6.055], [6.146, 0.677, 6.489], [10.001, 6.645, 14.484], [7.204, 8.641, 13.775], [4.13, 6.224, 10.47], [5.721, 4.767, 12.224], [7.079, 5.138, 6.161], [7.184, 9.521, 11.243], [1.261, 4.443, 6.468], [1.039, 2.492, 10.082], [0.442, 7.311, 6.409], [4.41, 9.168, 10.691], [1.574, 8.473, 6.675], [0.241, 3.421, 5.667], [9.214, 2.897, 5.984], [8.963, 5.484, 12.306], [8.537, 1.519, 5.324], [8.112, 7.9, 5.991], [5.745, 7.101, 8.749], [7.882, 7.853, 7.612], [10.353, 6.924, 7.86], [0.901, 4.8, 13.024], [1.392, 0.852, 12.268], [10.426, 7.835, 9.274], [8.646, 9.982, 10.654], [9.238, 5.764, 10.749], [9.714, 4.379, 10.038], [7.291, 6.694, 8.601], [4.309, 4.074, 6.897], [9.659, 10.085, 11.898], [10.486, 0.423, 13.014], [3.362, 9.729, 8.406], [4.557, 2.524, 7.209], [8.149, 4.062, 5.599], [8.451, 0.153, 7.473], [8.473, 1.536, 8.341], [9.274, 8.925, 9.578], [4.056, 10.347, 9.724], [7.405, 5.312, 7.753], [1.387, 8.496, 9.291], [3.285, 7.091, 7.973], [7.002, 2.208, 8.411], [9.685, 7.836, 5.556], [6.214, 8.997, 12.539], [9.994, 5.321, 13.604], [10.403, 6.846, 10.552], [7.918, 6.378, 10.047], [9.33, 4.137, 14.477], [9.021, 2.526, 14.591], [2.056, 1.862, 11.196], [8.724, 0.954, 9.863], [9.705, 1.832, 13.266], [4.376, 4.826, 8.332], [2.221, 4.66, 12.126], [2.74, 3.088, 12.068], [1.774, 4.915, 10.568], [0.772, 4.04, 9.639], [0.984, 4.418, 8.088], [3.168, 1.022, 10.427], [5.42, 7.456, 12.414], [9.368, 2.627, 7.581], [0.181, 10.076, 14.351], [7.318, 6.586, 5.426], [1.026, 5.926, 5.831], [5.529, 4.662, 5.971], [0.841, 9.123, 21.456], [3.448, 5.96, 23.683], [5.935, 0.714, 25.442], [3.448, 9.46, 23.685], [5.912, 2.396, 21.389], [5.977, 5.961, 23.486], [0.73, 5.956, 23.507], [1.93, 4.195, 21.312], [5.934, 4.212, 25.44], [3.135, 0.706, 25.503], [4.787, 0.696, 21.917], [8.375, 7.708, 25.506], [0.689, 4.207, 25.463], [5.935, 7.717, 25.436], [8.704, 2.453, 23.691], [8.714, 0.306, 18.166], [5.998, 9.606, 21.219], [0.916, 5.936, 21.385], [5.192, 7.73, 21.7], [9.94, 4.319, 21.878], [5.014, 9.804, 19.519], [5.977, 9.467, 23.482], [1.986, 5.958, 25.086], [7.867, 6.326, 20.707], [8.747, 4.638, 20.08], [4.386, 0.737, 18.183], [9.822, 0.705, 23.986], [8.904, 0.298, 20.076], [7.228, 9.458, 25.07], [-0.036, 5.708, 19.687], [0.731, 9.458, 23.505], [5.013, 2.333, 19.602], [2.761, 4.927, 18.688], [1.986, 2.456, 25.086], [7.816, 9.155, 20.478], [9.819, 4.205, 23.988], [4.638, 4.167, 21.664], [7.227, 5.958, 25.073], [1.986, 9.458, 25.087], [8.704, 9.456, 23.689], [6.866, 7.591, 16.793], [1.964, 1.91, 20.142], [5.979, 2.456, 23.483], [0.521, 2.559, 21.332], [5.62, 0.588, 16.715], [7.258, 1.012, 21.027], [7.227, 2.455, 25.072], [3.135, 7.708, 25.502], [4.566, 4.21, 23.967], [3.642, 4.367, 16.838], [6.055, 5.864, 21.264], [0.732, 2.452, 23.504], [3.45, 2.459, 23.687], [6.225, 5.902, 17.54], [3.254, 3.459, 19.885], [10.119, 7.689, 21.874], [4.565, 7.711, 23.964], [4.567, 0.71, 23.966], [2.075, 7.6, 21.104], [0.69, 7.709, 25.463], [8.373, 4.205, 25.504], [5.611, 4.099, 16.717], [9.82, 7.708, 23.988], [7.15, 3.952, 21.096], [-0.259, 0.656, 21.831], [5.448, 6.012, 19.366], [0.691, 0.709, 25.463], [8.377, 0.704, 25.505], [0.225, 9.718, 19.716], [8.705, 5.957, 23.694], [3.134, 4.209, 25.501], [3.05, 10.002, 17.476], [5.116, 10.032, 13.147], [3.258, 2.505, 17.825], [3.034, 3.799, 15.156], [9.647, 2.027, 15.979], [3.42, 7.697, 18.935], [0.911, 1.046, 17.626], [7.098, 6.236, 14.341], [9.591, 2.555, 19.878], [4.814, 8.817, 15.615], [8.354, 9.735, 15.736], [3.325, 5.691, 12.704], [-0.012, 5.088, 17.018], [1.329, 8.016, 14.981], [4.886, 2.483, 14.07], [7.434, 2.273, 14.558], [7.344, 3.005, 11.51], [8.009, 4.88, 18.174], [4.318, 6.37, 16.802], [8.93, 7.786, 18.79], [7.44, 2.412, 17.393], [2.953, 8.876, 12.347]]}, "run_times": ["melt and quench of 2 cells with the learned potential PET-MAD, 64 runs (165 atoms): 3,746 to 5,618 s each on 4 vCPUs (AMD EPYC).", "r²SCAN relaxation, 124 runs (165 atoms): 135 to 843 s each on 16 vCPUs (AMD EPYC, Intel Xeon).", "HSE06 single point, 4 runs (165 atoms): 507 to 550 s each on 16 vCPUs (AMD EPYC)."]}